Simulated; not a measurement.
{"formula": "Na2HPO4", "space_group": "P2_1/c", "property": "electric field gradients and quadrupole couplings", "method": {"name": "r²SCAN", "program": "dft", "known_error": "In our tests on 74 crystals, 83 quadrupole couplings of various elements lay typically 10% from the measured ones, and within 25% four times in five, though small ones can be far off."}, "notes": ["The gradients are for atoms at rest. Vzz is the tensor's principal value of largest size. A coupling is the size of eQVzz/h, for the isotope's tabulated quadrupole moment Q (Stone, IAEA, INDC(NDS)-0833, 2021). A site's number counts its element's sites in the structure's order.", "Our tests had no ²H. Where water or a CH₃, NH₃ or NH₄ group turns, a measured coupling is an average, and can be far smaller.", "The remaining notes are on the crystal's structure and ground state.", "The gap in r²SCAN is typically 20 to 30% too narrow, by our tests."], "caution": "Some of these results are doubtful; see the notes after them.", "values": {"sites": {"Na1": {"Vzz_1e21_V_per_m2": 0.91, "asymmetry": 0.53, "Vzz_axis": "at 85° to its shortest bond (to O)", "isotope": "23Na", "quadrupole_coupling_size_MHz": 2.28, "highest_NQR_line_MHz": 1.19}, "Na2": {"Vzz_1e21_V_per_m2": -0.5, "asymmetry": 0.6, "Vzz_axis": "towards a neighbouring O", "isotope": "23Na", "quadrupole_coupling_size_MHz": 1.26, "highest_NQR_line_MHz": 0.666}, "Na3": {"Vzz_1e21_V_per_m2": 1.74, "asymmetry": 0.26, "Vzz_axis": "at 74° to its shortest bond (to O)", "isotope": "23Na", "quadrupole_coupling_size_MHz": 4.36, "highest_NQR_line_MHz": 2.21}, "H": {"Vzz_1e21_V_per_m2": 2.01, "asymmetry": 0.19, "isotope": "2H", "quadrupole_coupling_size_MHz": 0.139, "highest_NQR_line_MHz": 0.11}, "P": {"Vzz_1e21_V_per_m2": 4.87, "asymmetry": 0.51}, "O1": {"Vzz_1e21_V_per_m2": 8.24, "asymmetry": 0.28, "isotope": "17O", "quadrupole_coupling_size_MHz": 5.1, "highest_NQR_line_MHz": 1.51}, "O2": {"Vzz_1e21_V_per_m2": 10.7, "asymmetry": 0.9, "isotope": "17O", "quadrupole_coupling_size_MHz": 6.6, "highest_NQR_line_MHz": 1.77}, "O3": {"Vzz_1e21_V_per_m2": 8.07, "asymmetry": 0.12, "isotope": "17O", "quadrupole_coupling_size_MHz": 5.0, "highest_NQR_line_MHz": 1.49}, "O4": {"Vzz_1e21_V_per_m2": 7.95, "asymmetry": 0.21, "isotope": "17O", "quadrupole_coupling_size_MHz": 4.92, "highest_NQR_line_MHz": 1.46}}}, "structure": {"cell": {"a": 5.413, "b": 6.82, "c": 10.891, "beta": 116.14}, "sites": [["Na", "2a", 0, 0, 0], ["Na", "2c", 0, 0, 0.5], ["Na", "4e", 0.3921, 0.2331, 0.3908], ["H", "4e", 0.0439, 0.5054, 0.2642], ["P", "4e", 0.3376, 0.7485, 0.8091], ["O", "4e", 0.2115, 0.577, 0.8547], ["O", "4e", 0.2173, 0.5538, 0.3461], ["O", "4e", 0.2369, 0.7496, 0.655], ["O", "4e", 0.3536, 0.2432, 0.1055]], "relaxed_in": "r²SCAN", "starting_structure": "a calculated one from the Materials Project"}, "ground_state": {"method": "r²SCAN", "program": "dft", "energy_above_hull_meV_per_atom": 0, "magnetic_order": "none"}, "notes_on_the_results": {"notes": ["Where the asymmetry is near 1, Vzz's sign and axis say little."]}, "run_times": {"this_property": ["r²SCAN single point with electric field gradients (32 atoms, 120 k-points): 9 s on 16 vCPUs (AMD EPYC)."]}}